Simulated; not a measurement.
{"formula": "Ag3Ga(PO4)2", "space_group": "C2/m", "property": "spin–orbit splittings at the band edges", "method": {"name": "r²SCAN with spin–orbit coupling", "program": "dft", "known_error": "In our tests on 11 semiconductors with no atom heavier than tellurium, r²SCAN's split-off energies were typically 5% under the measured ones (in Carrier and Wei, arXiv:cond-mat/0403409), while its gaps are usually too narrow, and its spin splittings have had only one test against measurement (Sakano et al., arXiv:1205.3005)."}, "notes": ["The bands, and so the gap, were made self-consistent with spin–orbit coupling, with no atom moved.", "The crystal has an inversion, which with time reversal keeps every level twofold, so no band's spins are split.", "Coordinates of k are in the reciprocal axes of the conventional cell.", "The remaining notes are on the crystal's structure and ground state.", "r²SCAN puts Cu's and Ag's filled d levels too high, so such a compound's gap is typically 0.8 to 1.5 eV too narrow, and can close."], "structure": {"cell": {"a": 8.454, "b": 5.277, "c": 7.443, "beta": 95.47}, "sites": [["Ag", "2a", 0, 0, 0], ["Ag", "4i", 0.3493, 0, 0.8403], ["Ga", "2c", 0, 0, 0.5], ["P", "4i", 0.3351, 0, 0.3042], ["O", "4i", 0.2215, 0, 0.4496], ["O", "4i", 0.2455, 0, 0.1132], ["O", "8j", 0.055, 0.2632, 0.6851]], "relaxed_in": "r²SCAN", "starting_structure": "a calculated one, made by putting other elements into a structure from the Materials Project or the Crystallography Open Database and relaxing it with the learned potential PET-OMat"}, "values": {"r²SCAN_gap_without_the_coupling_eV": 2.0, "r²SCAN_gap_with_the_coupling_eV": 1.97, "valence_top_at": "near k = (0.02, 0.66, −0.5)", "conduction_bottom_at": "Γ", "valence_spin_splitting_meV": 0, "valence_spin_splitting_coefficient_α_eV_Å": 0, "conduction_spin_splitting_meV": 0, "conduction_spin_splitting_coefficient_α_eV_Å": 0}, "ground_state": {"method": "r²SCAN", "program": "dft", "energy_above_hull_meV_per_atom": 14, "magnetic_order": "none"}, "notes_on_the_results": {"notes": ["Without the coupling, neither edge is a threefold level that lies clear of the other bands, so no split-off energy is given."]}, "run_times": {"this_property": ["r²SCAN+SOC single point with band energies (14 atoms, 63 k-points, with a search for the band edges over many further k-points): 18 s on 16 vCPUs (AMD EPYC)."]}}